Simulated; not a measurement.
{"material": "amorphous Al₄₂Zn₂₈Si₂₄P₆ oxide", "family": "silicate glasses and oxynitrides", "design": {"base": "Al", "second": "P", "second_percent": 6, "third": "Si", "third_percent": 24, "fourth": "Zn", "fourth_percent": 28, "nitrogen": 0}, "nominal_atomic_percent": {"Al": 16.54, "O": 60.63, "P": 2.36, "Si": 9.45, "Zn": 11.02}, "method": "One cell of this glass, which learned potentials quenched from the melt and DFT then relaxed. One cell's values scatter about the glass's. Springs kept the hot anions from pairing. So fast a quench leaves more disorder than a real glass has, and the composition may really crystallise or unmix. VASP then calculated the cells in r²SCAN+rVV10 at one k-point, without spin. A cell counts as relaxed if no force is over 0.15 eV/Å. A learned potential proposes how the ions follow a strain or a field, and directions in which it slides are pinned. That can leave one cell's modulus a fifth too high. The moduli are Voigt's averages, an upper bound. Neighbours are counted within 1.32 times the cation's usual distance to its three nearest anions, and their means are over the cations. The mean bond length averages each kind of bond's median. The formation energy is from the elements' crystals and molecules, whose runs had their own cutoff and k-meshes, with no correction. The electrons' responses are plain r²SCAN's. The spectrum is of independent electrons on a finer mesh, with the empty bands raised by HSE06's shift. Tauc's line is fitted where α is 30,000 to 200,000 per cm, and no gap is given where it ends well below the cells' lowest transitions. The index is at 633 nm, from ε∞ in a finite field, with that spectrum's dispersion.", "check_against_measurements": {"summary": "Against measurements on dense films and bulk glasses of oxides and oxynitrides, this method's mean error, and its root-mean-square error in a change, were: density 1% low and 5% (45 cases); Young's modulus 18% low and 21% (29 cases); index 1% high and 3% (34 cases); dielectric constant κ 3% low and 37% (76 cases); Tauc gap 13% low and 23% (31 cases, and 1 with no value). Over amorphous materials of all sorts, they were 1% high and 2% for 50 bond lengths, and 1% high and 13% for 53 coordination numbers. No formation energy or thermal conductivity was compared.", "properties": {"density": {"bar": "met", "least_change_taken_as_resolved": "12%"}, "Young's modulus": {"bar": "missed, with an error in a change of 21% (23% among films), against a bar of 11% and 64% for predicting no change", "least_change_taken_as_resolved": "26%"}, "refractive index": {"bar": "missed, with an error in a change of 4.1% among films, against a bar of 3.5% and 19% for predicting no change", "least_change_taken_as_resolved": "7%"}, "dielectric constant κ": {"bar": "missed, with an error in a change of 37% (45% among films), against a bar of 15% and 90% for predicting no change", "least_change_taken_as_resolved": "57%"}, "Tauc gap": {"bar": "missed, with an error in a change of 23%, against a bar of 9% and 39% for predicting no change", "least_change_taken_as_resolved": "26%"}, "mean bond length": {"bar": "missed, with an error in a change of 2.7% among films, against a bar of 2% and 22% for predicting no change", "least_change_taken_as_resolved": "4%"}, "mean coordination number": {"bar": "missed, with an error in a change of 13% (15% among films), against a bar of 10% and 69% for predicting no change", "least_change_taken_as_resolved": "17%"}}}, "atoms_in_the_cell": {"Al": 17, "O": 62, "P": 3, "Si": 9, "Zn": 11}, "density_g_per_cm3": 3.392, "youngs_modulus_gpa": 103.884, "mean_coordination": 4.25, "mean_bond_length_angstrom": 1.784, "formation_energy_ev_per_atom": -2.728, "static_dielectric_constant": 7.457, "refractive_index": 1.654, "tauc_gap_ev": 4.915, "bulk_modulus_gpa": 83.388, "shear_modulus_gpa": 40.191, "electronic_dielectric_constant": 2.692, "hse06_gap_between_levels_at_gamma_ev": 4.917, "failures": [], "structure_from_the_learned_potential": {"cubic_cell_side_angstrom": 10.71, "positions_angstrom": {"Al": [[6.119, 5.299, 6.098], [2.438, 5.542, 8.604], [7.857, 5.481, 0.216], [3.035, 0.979, 5.557], [5.782, 6.747, 2.136], [1.178, 10.041, 3.312], [6.993, 1.493, 3.372], [0.419, 6.638, 4.142], [8.11, 0.24, 0.904], [9.143, 4.375, 8.675], [9.103, 4.587, 5.906], [10.434, 7.089, 9.582], [4.384, 5.118, 0.066], [6.909, 9.815, 5.146], [2.444, 0.274, 0.086], [1.561, 8.752, 5.591], [6.071, 3.753, 8.876]], "O": [[1.641, 1.787, 10.284], [6.76, 7.663, 9.301], [0.552, 3.801, 0.679], [8.486, 4.64, 1.676], [9.849, 8.573, 8.639], [9.571, 9.719, 1.447], [7.643, 9.656, 10.48], [7.756, 8.81, 3.983], [1.038, 6.616, 8.508], [0.235, 2.772, 3.298], [3.1, 7.886, 5.435], [7.568, 9.044, 6.552], [0.291, 7.754, 0.399], [9.681, 1.92, 5.382], [1.879, 2.293, 5.78], [8.547, 4.194, 4.262], [8.688, 1.875, 3.051], [9.334, 5.775, 9.866], [4.266, 6.596, 2.951], [10.504, 0.323, 3.657], [4.267, 1.681, 4.585], [3.199, 10.003, 9.54], [3.218, 4.904, 1.29], [6.972, 6.157, 3.255], [9.219, 1.499, 0.434], [5.686, 3.914, 5.176], [1.711, 5.75, 3.373], [7.008, 0.859, 5.022], [5.776, 2.698, 2.817], [5.169, 9.304, 5.169], [8.521, 3.436, 7.187], [0.141, 5.019, 5.294], [7.793, 5.836, 6.069], [5.692, 5.054, 7.778], [5.737, 8.36, 1.181], [2.109, 4.049, 9.433], [5.97, 5.735, 0.657], [5.583, 10.368, 8.658], [10.518, 3.132, 9.09], [0.51, 7.269, 5.907], [6.026, 2.215, 8.055], [10.456, 0.479, 7.925], [3.797, 6.17, 9.48], [1.36, 9.338, 7.255], [1.501, 10.04, 1.524], [4.357, 8.517, 7.485], [2.165, 10.341, 4.746], [9.965, 5.347, 7.417], [7.93, 0.626, 8.329], [7.609, 4.151, 9.661], [3.499, 4.055, 3.721], [6.54, 1.27, 10.575], [0.793, 8.427, 3.853], [3.853, 0.731, 1.096], [9.52, 6.528, 3.363], [0.67, 10.073, 9.97], [4.898, 3.572, 10.176], [3.575, 0.343, 7.071], [5.329, 6.898, 5.908], [6.881, 0.178, 2.214], [2.165, 5.224, 6.897], [8.012, 7.251, 0.893]], "P": [[9.992, 1.737, 3.896], [1.059, 3.198, 10.116], [4.491, 8.163, 5.915]], "Si": [[6.988, 8.222, 0.084], [0.293, 9.728, 8.359], [0.235, 9.318, 0.673], [0.679, 5.895, 6.813], [3.17, 5.429, 2.793], [6.468, 0.962, 8.992], [8.354, 5.325, 3.165], [4.792, 3.11, 4.118], [4.053, 10.066, 8.201]], "Zn": [[7.924, 9.21, 8.367], [9.689, 3.071, 1.492], [1.522, 3.78, 4.568], [8.822, 8.231, 2.524], [5.205, 10.209, 1.448], [8.014, 7.531, 5.398], [7.64, 1.859, 6.579], [5.285, 6.844, 8.477], [0.43, 1.669, 6.691], [9.464, 1.413, 9.3], [5.08, 2.257, 0.857]]}}, "structure_relaxed_by_dft": {"cubic_cell_side_angstrom": 10.719, "positions_angstrom": {"Al": [[6.124, 5.309, 6.108], [2.449, 5.535, 8.606], [7.869, 5.482, 0.217], [3.027, 0.982, 5.56], [5.784, 6.757, 2.138], [1.17, 10.049, 3.316], [6.987, 1.496, 3.377], [0.412, 6.646, 4.149], [8.096, 0.255, 0.898], [9.155, 4.379, 8.685], [9.106, 4.601, 5.917], [10.445, 7.088, 9.597], [4.397, 5.12, 0.069], [6.92, 9.825, 5.147], [2.431, 0.267, 0.077], [1.557, 8.763, 5.595], [6.085, 3.751, 8.884]], "O": [[1.632, 1.783, 10.282], [6.775, 7.663, 9.303], [0.56, 3.798, 0.671], [8.495, 4.645, 1.683], [9.868, 8.573, 8.661], [9.574, 9.731, 1.439], [7.649, 9.665, 10.492], [7.779, 8.828, 3.984], [1.042, 6.605, 8.522], [0.218, 2.79, 3.316], [3.102, 7.908, 5.438], [7.587, 9.054, 6.554], [0.303, 7.761, 0.398], [9.681, 1.904, 5.39], [1.872, 2.291, 5.798], [8.549, 4.197, 4.277], [8.684, 1.878, 3.066], [9.348, 5.772, 9.878], [4.266, 6.605, 2.948], [10.52, 0.343, 3.644], [4.248, 1.695, 4.581], [3.189, 10.008, 9.534], [3.227, 4.906, 1.289], [6.97, 6.159, 3.255], [9.228, 1.501, 0.447], [5.678, 3.93, 5.181], [1.704, 5.774, 3.367], [7.0, 0.863, 5.028], [5.776, 2.711, 2.824], [5.186, 9.296, 5.176], [8.535, 3.439, 7.195], [0.138, 5.027, 5.304], [7.798, 5.848, 6.076], [5.71, 5.054, 7.79], [5.756, 8.363, 1.184], [2.112, 4.042, 9.432], [5.982, 5.74, 0.658], [5.585, 10.375, 8.674], [10.53, 3.13, 9.094], [0.517, 7.277, 5.912], [6.037, 2.213, 8.064], [10.461, 0.47, 7.933], [3.806, 6.164, 9.487], [1.372, 9.338, 7.266], [1.5, 10.049, 1.53], [4.363, 8.523, 7.489], [2.161, 10.353, 4.748], [9.968, 5.36, 7.424], [7.943, 0.621, 8.336], [7.621, 4.15, 9.672], [3.488, 4.067, 3.724], [6.563, 1.269, 10.587], [0.778, 8.438, 3.857], [3.852, 0.728, 1.074], [9.519, 6.532, 3.378], [0.682, 10.08, 9.981], [4.912, 3.575, 10.187], [3.594, 0.334, 7.057], [5.312, 6.893, 5.922], [6.874, 0.186, 2.215], [2.178, 5.235, 6.894], [8.034, 7.251, 0.885]], "P": [[9.99, 1.743, 3.902], [1.062, 3.194, 10.117], [4.493, 8.166, 5.92]], "Si": [[7.006, 8.224, 0.08], [0.301, 9.73, 8.369], [0.234, 9.327, 0.676], [0.68, 5.903, 6.823], [3.162, 5.441, 2.793], [6.481, 0.958, 9.0], [8.356, 5.327, 3.176], [4.785, 3.124, 4.123], [4.056, 10.072, 8.201]], "Zn": [[7.939, 9.212, 8.37], [9.7, 3.08, 1.5], [1.522, 3.784, 4.584], [8.834, 8.241, 2.522], [5.207, 10.214, 1.431], [8.037, 7.543, 5.398], [7.656, 1.854, 6.582], [5.294, 6.852, 8.484], [0.412, 1.684, 6.711], [9.478, 1.402, 9.32], [5.085, 2.253, 0.857]]}}, "run_times": ["melt and quench on the learned potential PET-MAD-S 1.6 (with VASP's single points, to correct its pressure), 6 runs (96 to 102 atoms): 7,246 to 8,107 s each on 4 vCPUs (AMD EPYC).", "r²SCAN+rVV10 relaxation in VASP, 6 runs (96 to 102 atoms): 468 to 2,873 s each on 16 vCPUs (AMD EPYC, Intel Xeon).", "r²SCAN response to a field in VASP, 4 runs (96 to 102 atoms): 1,093 to 1,558 s each on 16 vCPUs (AMD EPYC).", "r²SCAN+rVV10 force constants in VASP, 4 runs (96 to 102 atoms): 1,209 to 1,529 s each on 16 vCPUs (AMD EPYC, Intel Xeon).", "r²SCAN+rVV10 elastic constants in VASP, 5 runs (96 to 102 atoms): 1,695 to 2,352 s each on 16 vCPUs (AMD EPYC).", "HSE06 levels in VASP, 4 runs (96 to 102 atoms): 158 to 219 s each on 16 vCPUs (AMD EPYC).", "r²SCAN optical spectrum in VASP, 4 runs (96 to 102 atoms): 423 to 672 s each on 16 vCPUs (AMD EPYC, Intel Xeon).", "r²SCAN+rVV10 elastic constants in VASP, with no result: 1,699 s on 16 vCPUs (Intel Xeon)."]}